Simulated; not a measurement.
{"formula": "Y2(SO4)3", "space_group": "R-3c", "property": "quasiparticle band gap", "method": {"name": "G₀W₀ from r²SCAN, without phonons or spin–orbit coupling, but for the values that name the coupling", "program": "dft", "known_error": "In our tests on 11 crystals to which it gave over 7 eV, G₀W₀ from r²SCAN missed the measured band gap by 0.45 eV on average and by up to 0.9, and was too wide in all five oxides and too narrow in three of four fluorides."}, "notes": ["For the gap with spin–orbit coupling, each band edge is moved as the coupling moves it in r²SCAN.", "Excitons absorb light below this gap: by some tens of meV in a covalent semiconductor, by up to several tenths of an eV in an oxide, and by 1 to 4 eV where molecular ions or separate groups, such as NO₂⁻ or VO₄³⁻, hold them.", "The DFT code gives the quasiparticle levels, and our own scripts extrapolate them in plane waves and k-points and interpolate them onto a denser mesh of k-points.", "Coordinates of k are in the reciprocal axes of the conventional cell."], "caution": "Some of these results are doubtful; see the notes after them.", "structure": {"cell": {"a": 9.215, "c": 23.733}, "sites": [["Y", "12c", 0, 0, 0.1433], ["S", "18e", 0.2844, 0, 0.25], ["O", "36f", 0.0278, 0.207, 0.2], ["O", "36f", 0.0308, 0.2158, 0.908]], "relaxed_in": "r²SCAN", "starting_structure": "a calculated one from the Materials Cloud three-dimensional crystals database, as copied in the data set Massive Atomic Diversity"}, "values": {"band_gap_eV": 9.43, "gap_type": "direct, or nearly so", "valence_top_at": "Γ", "conduction_bottom_at": "Γ", "least_direct_gap_eV": 9.43, "numerical_error_eV": 0.11, "quasiparticle_weight_at_valence_top": 0.8, "quasiparticle_weight_at_conduction_bottom": 0.88, "gap_between_the_same_states_in_r²SCAN_eV": 6.71, "gap_between_the_same_states_with_bare_exchange_eV": 15.8, "band_gap_with_spin_orbit_eV": 9.42, "least_direct_gap_with_spin_orbit_eV": 9.42}, "ground_state": {"method": "r²SCAN", "program": "dft", "energy_above_hull_meV_per_atom": 0, "band_gap_eV": 6.58, "magnetic_order": "none"}, "notes_on_the_results": {"notes": ["Those differ slightly, which adds to the error of any difference between the runs, and can by itself fail a check.", "Other k-points, in another valley or along a flat band, lie so near an edge in energy that whether the gap is direct is too close to tell. Taken at face value, the valence band is 0.04 eV lower at the zone-boundary point k = (0, 0.5, 1) than at Γ.", "In r²SCAN the conduction-band bottom is at a point near k = (0.22, 0.22, 0), where G₀W₀'s band is too near its own bottom to tell which is lower.", "In r²SCAN, G₀W₀'s two edge states lie 0.13 eV farther apart than r²SCAN's own band edges.", "On 8 k-points, with the screening and the empty bands cut off at 100 eV, G₀W₀'s gap is an unconverged 8.68 eV. Extrapolating the mesh, from 4 and 8 points, changes that by +0.01 eV. Extrapolating the basis, by runs with harder PAW files and cutoffs of up to 260 eV on a coarser mesh, and by a remainder that is fitted to higher cutoffs in small cells, changes it by +0.74 eV. The numerical error is about ±0.11 eV, mostly from the basis.", "Leaving out phonons usually makes so wide a gap wider than the real one, but G₀W₀ itself can fall short here, and the two errors then partly cancel: against measured gaps with the phonons' narrowing removed, G₀W₀ from r²SCAN was 0.3 eV too narrow in MgO and 0.9 in LiF.", "Spin–orbit coupling changes r²SCAN's gap by under 0.02 eV."]}, "run_times": {"this_property": ["G₀W₀@r²SCAN quasiparticle energies with their ground state, 2 runs (34 atoms, 1,433 bands, 100 eV screening cutoff): 58 s (1 k-point) and 67 s (4 k-points) on 4 vCPUs (Intel Xeon).", "G₀W₀@r²SCAN quasiparticle energies with their ground state (34 atoms, 2×2×2 k-mesh, 1,433 bands, 100 eV screening cutoff): 48 s on 16 vCPUs (Intel Xeon).", "G₀W₀@r²SCAN quasiparticle energies with their ground state, 2 runs (34 atoms, 1 k-point): 2.0 min (1,533 bands, 105 eV screening cutoff) and 5.7 min (2,912 bands, 165 eV screening cutoff) on 16 vCPUs (Intel Xeon).", "G₀W₀@r²SCAN quasiparticle energies with their ground state (34 atoms, 1 k-point, 5,651 bands, 260 eV screening cutoff): 28 min on 60 vCPUs (Intel Xeon).", "r²SCAN+SOC single point with band energies (34 atoms, 16 k-points, with a search for the band edges over many further k-points): 28 s on 16 vCPUs (Intel Xeon).", "r²SCAN single point with band energies (34 atoms, 16 k-points, bands at 3 k-points): 24 s on 4 vCPUs (Intel Xeon).", "Together these used 31 vCPU-hours."]}}